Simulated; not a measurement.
{"formula": "Ta3MoFe2", "space_group": "P4/mmm", "property": "orbital make-up of the electronic states", "method": {"name": "r²SCAN, with Löwdin's projections of the states", "program": "our DFT code", "known_error": "In our tests on 61 crystals, our DFT code and VASP agreed within 0.05 eV on a centre and 1 point on a share nine times in ten, but another choice of orbitals often changes a share by 10 to 60% of itself, and typically moves a centre by 0.1 eV, or by 0.3 for an early metal's d and 0.7 for a metal's p."}, "notes": ["Our DFT code projects the states on free atoms' orbitals, made orthogonal by Löwdin's method, and our own script averages over energy, so counts and shares are approximate.", "A shell's centre is the mean energy of the middle 80% of its filled states, over all its element's atoms, and its marks are the means around their 10% and 90% points. Its count includes its share of the bonds, so a formally empty shell has one too.", "Energies are from the Fermi level, and states are counted down to −12 eV, or −17 for Ta 5d and Mo 4d. A shell may have gaps between its marks, so its centre is a mean and needn't be a level. Weight in a distant band can pull a mark far out, and the centre too.", "Densities of states are of both spins, and are converged to about 5%, except beside narrow peaks and in dips. Those at the Fermi level are averaged over about 0.1 eV, so beside a steep edge they take in its tail.", "The rest of the states lies in shells that aren't named, such as most elements' outer s, or in no orbital, as between the atoms. Most metals' empty p shells aren't projected on, so their neighbours' counts and shares take in part of that weight.", "These states are calculated without spin–orbit coupling, which would split Ta 5d.", "The remaining notes are on the crystal's structure and ground state.", "r²SCAN puts the magnetic metals Cr, Fe and Co too low in energy beside many of their compounds, so one that has been made can seem unstable, most of all where that element is among its competing phases.", "r²SCAN can give a metal moments that are too large, or that the real one lacks, and can choose the wrong order."], "values": {"filled_shells": {"Ta 5d": {"electrons_per_atom": 4.0, "centre_eV": -2.61, "lower_mark_eV": -4.6, "upper_mark_eV": -0.8}, "Mo 4d": {"electrons_per_atom": 5.4, "centre_eV": -2.28, "lower_mark_eV": -4.3, "upper_mark_eV": -0.6}, "Fe 3d": {"electrons_per_atom": 6.8, "centre_eV": -2.12, "lower_mark_eV": -3.9, "upper_mark_eV": -0.8}}, "states_at_the_fermi_level_per_eV_per_atom": 0.66, "mean_states_per_eV_per_atom_in_ranges_from_the_fermi_level": {"−1.5 to 0 eV": 1.06, "−0.3 to 0 eV": 0.75, "0 to 0.3 eV": 0.73, "0 to 1.5 eV": 0.63}, "shares_at_the_fermi_level_percent": {"Ta 5d": 42, "Fe 3d": 30, "Mo 4d": 13, "the rest": 16}, "states_at_the_fermi_level_per_eV_per_atom_of_its_element": {"Ta 5d": 0.55, "Mo 4d": 0.5, "Fe 3d": 0.59}}, "structure": {"cell": {"a": 3.142, "c": 9.206}, "sites": [["Ta", "1a", 0, 0, 0], ["Ta", "2g", 0, 0, 0.327], ["Mo", "1d", 0.5, 0.5, 0.5], ["Fe", "2h", 0.5, 0.5, 0.1588]], "relaxed_in": "r²SCAN", "starting_structure": "a calculated one from the Alexandria database"}, "ground_state": {"method": "r²SCAN", "program": "our DFT code", "energy_above_hull_meV_per_atom": 59, "magnetic_order": "antiferromagnetic"}, "notes_on_the_results": {"notes": ["Within 1.5 eV of the Fermi level the density of states, per eV and atom and averaged over about 0.1 eV, is highest (1.62) at the lower end of that range. Within 1.5 eV of the Fermi level it is lowest (0.44) at +0.80 eV."]}, "run_times": {"this_property": ["Our DFT code, r²SCAN single point with density of states (12 atoms, 363 k-points, 1,764-point k-mesh for the density of states, spin-polarised): 61 s on 16 vCPUs (AMD EPYC)."]}}